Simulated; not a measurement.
{"formula": "ZnAl2GeN4", "space_group": "I-42m", "property": "point defect", "of": {"defect": "Al on Ge's site"}, "method": {"name": "HSE06 supercell at one k-point, with the atoms held where r²SCAN left them after a search in PBEsol, and corrected for its size", "program": "VASP 6.6.1, with our DFT code for the band gap and the permittivities, and pydefect 0.10.1 for the correction", "known_error": "This sort of defect wasn't checked systematically, but donors' levels deeper than 0.1 eV were 0.3 eV from measured ones on average, and anion vacancies' 0.5 eV; it binds localised holes less deeply than our study in r²SCAN, by up to 2 eV in the widest gaps."}, "notes": ["Charges from +1 to −1 were calculated, in a supercell of 80 atoms whose images lie 9.8 Å apart. There, at one mean-value k-point, away from Γ, VASP relaxed ten defect structures with PBEsol, and then, with r²SCAN, the best at each charge that the defect held. A relaxation stops, often at its first step in the second functional, once it is predicted to gain under 4 meV more in the first or 8 meV in the second, and that gain is counted. One that runs out of steps may have up to 50 meV left. The size correction (after Kumagai and Oba) uses a static permittivity of 8.8 to 9.0 by axis.", "This Al has no valence electron left to give once the defect's charge is −1, so at +1 the further holes are on the host's atoms. Only the nearest neighbours are listed, so longer bonds may be left out.", "The remaining notes are on the crystal's structure and ground state.", "The gap in r²SCAN is typically 20 to 30% too narrow, by our tests."], "caution": "Some of these results are doubtful; see the notes after them.", "structure": {"cell": {"a": 4.462, "c": 8.725}, "sites": [["Zn", "2a", 0, 0, 0], ["Al", "4d", 0, 0.5, 0.25], ["Ge", "2b", 0, 0, 0.5], ["N", "8i", 0.2334, 0.2334, 0.3693]], "relaxed_in": "r²SCAN", "starting_structure": "a calculated one from the Alexandria database"}, "values": {"host_band_gap_eV": 4.23, "stable_charges": [1, 0, -1], "further_charges_may_be_stable": true, "transition_levels": [{"charges": "+1/0", "above_valence_band_eV": 0.24, "below_conduction_band_eV": 3.99}, {"charges": "0/-1", "above_valence_band_eV": 0.6, "below_conduction_band_eV": 3.63}]}, "ground_state": {"method": "r²SCAN", "program": "our DFT code", "energy_above_hull_meV_per_atom": 9, "magnetic_order": "none"}, "notes_on_the_results": {"notes": ["VASP then ran HSE06 on three of the defect's structures and on the perfect cell, with the atoms held. Those are the states that were stable in r²SCAN or might become so, and the hybrid hasn't tested any other charge. The valence-band top is the perfect cell's highest level, moved by r²SCAN's step from its k-point to the true top, and the gap of 4.2 eV is HSE06's by our DFT code.", "As the Fermi level rises through the gap, the defect's charge goes from +1 to 0, then −1. (+1/0) lies 0.24 eV above the valence-band top and 3.99 eV below the conduction-band bottom. (0/−1) lies 0.60 eV above the valence-band top and 3.63 eV below the conduction-band bottom.", "Counting from the valence-band top, the study from r²SCAN's energies, in the same gap, has (0/−1) at 0.82 eV. That study's energy at a charge of 0 isn't plain r²SCAN's, whose self-interaction tends to spread a carrier. The trapped hole's energy is taken from its orbital, as calculated in the same structure without that carrier.", "At a charge of −1, it has 4 N at 1.87 Å, where Ge had 4 N at 1.86 Å. At a charge of 0, with one unpaired electron and 65% of the atoms' spin on two N, it has 4 N at 1.84 to 1.90 Å, where Ge had 4 N at 1.86 Å. At a charge of +1, it has 4 N at 1.80 to 1.86 Å, where Ge had 4 N at 1.86 Å, and lies 0.3 Å off the site, and two N have formed a bond of 1.70 Å.", "With self-interaction taken out, the study in r²SCAN traps a hole 0.82 eV from the valence-band top, at a charge of 0. Methods can differ by half an eV or more on such a carrier, even on one structure.", "No starting structure put a second hole into the first one's distortion, so a state with two may lie lower than any here, which would deepen its level or add one.", "HSE06 often makes so wide a gap too narrow, by a few tenths of an eV or, in the widest, by over 2 eV, so levels may lie further from one edge or both than is given, and one just inside the true gap may be missed."]}, "run_times": {"this_property": ["Our DFT code, r²SCAN single point (8 atoms, 5×5×5 k-mesh): 6 s on 4 vCPUs (Intel Xeon Platinum 8259CL).", "Our DFT code, HSE06 single point (8 atoms, 75 k-points): 10 s on 16 vCPUs (AMD EPYC).", "Our DFT code, r²SCAN single point with band energies (8 atoms, 245 k-points, bands at 4 k-points): 5 s on 4 vCPUs (Intel Xeon 6975P-C).", "Our DFT code, r²SCAN DFPT Γ-point phonons, permittivity and Born charges with their ground state (8 atoms, 5×5×5 k-mesh, further k-points of its own for the field's response): 36 s on 4 vCPUs (Intel Xeon Platinum 8375C).", "pydefect, finite-size charge corrections, 14 runs: 2 to 3 s each on 4 vCPUs (AMD EPYC), summing to 35 s.", "Its runs, timed or not, include those on the perfect crystal, and the semilocal search for the defect's structures."]}}